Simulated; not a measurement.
{"title": "A matched pair for the selective deposition of HfO₂: HfCp(NMe₂)₃, with EtOH as the inhibitor, on Cu(111) and on SiO₂", "precursor": "HfCp(NMe₂)₃ [(cyclopentadienyl)tris(dimethylamido)hafnium]", "inhibitor": "EtOH [ethanol]", "co-reactant": "H₂O [water]", "series": ["Selective deposition: each precursor, after EtOH [ethanol], on two surfaces. The first is bare Cu(111), and the second is amorphous SiO₂ with 4.1 OH per nm²", "Selective deposition: HfCp(NMe₂)₃ [(cyclopentadienyl)tris(dimethylamido)hafnium], after each inhibitor, on two surfaces. The first is bare Cu(111), and the second is amorphous SiO₂ with 4.1 OH per nm²"], "method": "Plane-wave PAW DFT, on periodic slabs. Learned potentials quenched any glass and proposed the poses and paths, and r²SCAN+rVV10 refined the lowest, so it gives the structures, bond lengths and charges. The other functionals' energies are single points on those structures, with hybrids only where the slab has a gap. A lower pose or path may exist, and only a few sorts of first reaction were searched. On a layer those were up to three sorts at what is left of the surface, and one attack on the inhibitor.", "known_errors": "Such calculations failed our test of whether they predict a measured selectivity. A kinetic rule, which we fixed beforehand, turned their energies into a call of growth on one surface, on the other, or with no selectivity. It was right for 22 of 50 published cases (44%), where always saying “no selectivity” is right for 25. Of the 25 selective cases it got 6 and had 3 backwards, and it called 9 of the other 25 selective. Where all the functionals agreed it was right for 19 of 38. On 24 further cases it got 11, as does that same guess. This tests the slabs, the energies and that rule together, and says nothing of any one energy's accuracy. The simpler comparisons of rates that are given here weren't tested themselves, and neither they nor the methods' agreement should be read as a forecast of whether or where a film grows. Each surface is one small, ideal patch, which is taken to stay as it is. A rate is that of the most reactive site that was found, however scarce, so a face with few such sites can seem as reactive as one with many. Steps, grain boundaries, dirt, later reactions, the precursor's decomposition in the gas and the growth of nuclei are left out, so a ratio of first steps' rates isn't a film's selectivity. This method's transition states missed our check against measurements: r²SCAN+rVV10 put 18 of 19, mostly of small molecules on silicon and metals, lower against the gas than experiments do, and was off by 0.38 eV on average (76% of their mean size, or 3.7 decades in a rate at 250 °C), and rev-vdW-DF2 by 0.30 eV (59%). A second check judged r²SCAN+rVV10's mean errors by pass marks that we fixed beforehand. Its measurements are mostly of small molecules, and its desorptions mostly of weakly bound ones, near 200 K. The 55 free-energy barriers to desorption from metals were 22% off, mostly too high, which passes, but is no better than guessing one value for all (rev-vdW-DF2 was 30% off, mostly too low, and misses). Without Au and Ag r²SCAN+rVV10's error is 32%, which would miss. The 31 on bare oxides and graphite were 18% off, which passes (rev-vdW-DF2 was 29% off, and misses). The 20 prefactors of desorption were 1.5 decades off, mostly too high, which only just passes, but is no better than guessing one value for all. The 16 free-energy barriers to a first reaction on metals were 26% off, mostly too low, which misses (rev-vdW-DF2 was 26% off, mostly too low, and misses). The 14 free-energy barriers to a layer's decomposition on metals were 51% off, mostly too high, which misses, and is no better than guessing one value for all (rev-vdW-DF2 was 50% off, and misses). The worst was four times too high, in a perfect layer that left its fragments no free site, and 3 more layers gave no value. The 10 chances that a precursor reacts at a collision were 4.2 decades off, too high in 8, which misses, and is no better than guessing one value for all (rev-vdW-DF2 was 4.0 decades off, too high in 8, and misses). About half of those references are our estimates from the dose that saturates a face, whereas the calculation is for its best site. The 12 chances that H₂ or CH₄ reacts at a collision with a metal were 1.6 decades off, too high in 12, which passes (rev-vdW-DF2 was 1.0 decades off, too high in 10, and passes). The 43 full layers' densities were 27% off, which misses. On metals the outcome was right for 42 of 43 molecules that react on heating, and 18 of 27 that leave whole, which misses. Another 5 of its slowest cases hadn't ended. No rate was checked for a precursor of Mo, Ru or Hf, on a native oxide, or for any precursor on a layer. The SiO₂ slab isn't in its lowest form. The values here count from the slab as it was prepared, unless they say otherwise.", "definitions": "Energies are electronic ones, in eV, with no zero-point term. A binding energy, a top and a reaction energy count from the surface and the molecule apart, and are negative where they lie lower. A reaction's top is its highest saddle, or what stands in for one, and its products may lie higher still. Its barrier is that top above the whole molecule's bound state, as it's given. No barrier was searched between that state and the gas or a path's start, so the desorption barrier is taken as the binding's size. A reaction's values are those of the site where its path was followed, and its product may lie lower at another. A table of the fastest reaction's rates takes each method's own fastest at each temperature. But on a layer each reaction's way in from the gas was followed too, and gives the top where it's the harder step. A layer's loss counts from the intact layer, with any co-reactant apart. It's that of one of the better-held molecules, so a weaker one may go sooner, and the last ones later. A method that has no value for it is given r²SCAN+rVV10's in the fates. Those and the uptakes are a freshly dosed layer's, before any co-reactant. A star marks what is bound to the surface, and ·H a molecule or ligand that has taken up a hydrogen.", "rates": {"about": "Rates are by transition-state theory, from each named method's energies on r²SCAN+rVV10's structures, with a value for each temperature. The spread is the range of the methods' logarithms. rev-vdW-DF2 and optB88-vdW are close kin, so their agreement shows little. Gases are ideal, with their translation, rigid rotation, symmetry number and spin. Calculated vibrations are r²SCAN+rVV10's harmonic ones, of the whole molecule and of the surface's light atoms that it engages. A small imaginary one counts as real, and any under 50 cm⁻¹ is raised to that. Estimated vibrations come from a rule of ours, which turns a gas's rigid motions into soft vibrations and is fitted to calculated ones, so their prefactors are only typical ones. On 919 calculated states, most of them outside that fit, it misses the free energy's thermal part by 12% on average (about 13-fold in a rate at 280 °C), and by far more with bulky ligands, so it's shifted to match a like calculated state where there is one. For a bulky precursor that is bonded or reacting on an insulator's layer, that shift instead comes from fits of ours to how tightly its structure is held, made on about 4,000 calculated states. With each face left out in turn, they miss those states' thermal part by 5% on average (about threefold in a rate at 250 °C). They're less sure in the most crowded states, and at a top that is no saddle. On a conductor's layer the same fits are used, and are less sure, since they were made on insulators. They're corrected there by half of their mean miss on the clean face, for that precursor or else for others. Every site is taken to cover 0.2 nm², to match the calculated one, to ignore its neighbours and to trap each molecule that strikes it while it's empty. Desorption follows from that by detailed balance. “At once” marks a constant over kT/h, about 10¹³ s⁻¹, where this theory fails and no spread is given. A reaction's rate is how fast an unreacted site is converted for good, if that were its only reaction. A product can fall back until its by-product leaves, or until a further step uses it up, which is assumed to take a second. Only the time that a site spends unreacted is counted, so a rate can exceed that step's. A layer's group that leaves as a molecule counts as lost only once it's in the gas. An H atom that splits off an arriving molecule on a metal is assumed not to return. The rate includes the wait for a molecule, so it can't exceed the collisions, and methods that all reach that limit may still differ on the barrier. Tunnelling, other conformers and a weakly bound molecule's free gliding are left out, so the spread isn't the whole error. These are single steps on an ideal face, and not rates of growth.", "celsius": [150, 250, 350], "pressures_Pa": {"precursor": 10, "inhibitor": 100, "co-reactant": 100}}, "surfaces": {"Cu(111)": {"is": "bare Cu(111)", "work_function_eV": {"r²SCAN+rVV10": 4.93}}, "SiO₂": {"is": "amorphous SiO₂ with 4.1 OH per nm²", "note": "This is one patch of 1.5 nm² of one glass, whose sites differ from each other and from other patches'. It has strained small rings, and hollows about 5 Å deep.", "slab's_band_edges_from_the_vacuum_eV": {"r²SCAN+rVV10": {"highest_filled": -8.15, "lowest_empty": -1.93}, "HSE06-D3(BJ)": {"highest_filled": -9.09, "lowest_empty": -1.75}}}}, "precursor_on_the_clean_surfaces": {"Cu(111)": {"cell": "0.88 nm², 64 atoms before the gas, 4×4 k-points and 510 eV", "doubts": ["Some of these results are doubtful; see the notes after them."], "whole_molecule": {"held_by": "3 bonds between its N and the face's Cu and 3 bonds between its Hf and the face's Cu", "shortest_distances_Å": {"its N to the face's Cu": 2.24, "its Hf to the face's Cu": 3.09}, "its_most_stretched_bond": "Hf–N, by 4%", "bader_charge_of_the_bound_molecule_e": 0.0, "binding_energy_eV": {"r²SCAN+rVV10": -1.37, "rev-vdW-DF2": -0.8, "optB88-vdW": -1.01, "spread": "0.57 eV (42%)"}, "vibrations": "calculated", "desorption": {"log10_prefactor_per_second_at_250_C": 21.4, "log10_rate_constant_per_second": {"r²SCAN+rVV10": [5.9, 8.9, 10.8], "rev-vdW-DF2": [12.6, "at once", "at once"], "optB88-vdW": [10.1, 12.3, "at once"], "spread": [6.7, null, null]}}}, "fastest_reaction_by_r²SCAN+rVV10_at_250_C": {"equation": "HfCp(NMe₂)₃ → C₁₁H₂₂HfN₃* + H*, by C–H scission", "doubts": ["Some of these results are doubtful; see the notes after them."], "sort": "scission of one of its C–H bonds", "lengths_at_its_top_Å": {"C–H, parting": 1.83}, "bader_charge_of_the_gas's_atoms_at_its_end_e": 0.03, "reaction_energy_eV": {"r²SCAN+rVV10": -0.87, "rev-vdW-DF2": -0.5, "optB88-vdW": -0.7, "spread": "0.37 eV (43%)"}, "vibrations": "calculated", "log10_prefactor_per_second_at_250_C": 15.0, "notes_on_the_results": {"doubts": ["By r²SCAN+rVV10 at 250 °C its H could return within a second, so its rate holds only if that H is carried off."]}}, "other_reactions": [{"equation": "HfCp(NMe₂)₃ → Hf(C₅H₅)(NMe₂)₂* + NMe₂*", "doubts": ["Some of these results are doubtful; see the notes after them."], "r²SCAN+rVV10": {"reaction_energy_eV": -1.3}, "notes_on_the_results": {"doubts": ["At 250 °C its product mostly falls back.", "On its path the molecule comes near its periodic image, so the values include that contact."]}}, {"equation": "HfCp(NMe₂)₃ → Hf(NMe₂)₃* + C₅H₅*", "doubts": ["Some of these results are doubtful; see the notes after them."], "r²SCAN+rVV10": {"reaction_energy_eV": -1.75}, "notes_on_the_results": {"doubts": ["Another proposed path, which might be lower, came to nothing in DFT.", "On its path the molecule comes near its periodic image, so the values include that contact.", "Its reaction energy is that of a lower form of the product, to which no way was calculated."]}}], "notes_on_the_results": {"doubts": ["The bound molecule comes within 2.3 Å of its periodic image, so its energy includes that contact."]}}, "SiO₂": {"cell": "1.45 nm², 101 atoms before the gas, 1×1 k-points and 540 eV", "doubts": ["Some of these results are doubtful; see the notes after them."], "whole_molecule": {"held_by": "1 hydrogen bond between its N and the face's H", "shortest_distances_Å": {"its N to the face's H": 1.6}, "its_most_stretched_bond": "Hf–N, by 5%", "bader_charge_of_the_bound_molecule_e": 0.15, "binding_energy_eV": {"r²SCAN+rVV10": -1.3, "rev-vdW-DF2": -1.15, "optB88-vdW": -1.51, "HSE06-D3(BJ)": -1.37, "ωB97M-V": -1.32, "spread": "0.36 eV (28%)"}, "vibrations": "calculated", "desorption": {"log10_prefactor_per_second_at_250_C": 20.6, "log10_rate_constant_per_second": {"r²SCAN+rVV10": [6.2, 9.0, 10.9], "rev-vdW-DF2": [8.0, 10.4, 12.0], "optB88-vdW": [3.7, 6.9, 9.1], "HSE06-D3(BJ)": [5.4, 8.3, 10.3], "ωB97M-V": [6.0, 8.8, 10.7], "spread": [4.3, 3.5, 2.9]}}}, "fastest_reaction_by_r²SCAN+rVV10_at_250_C": {"equation": "O–H* + HfCp(NMe₂)₃ → O–Hf(C₅H₅)(NMe₂)₂* + HNMe₂", "sort": "exchange of its NMe₂ with the face's O–H", "lengths_at_its_top_Å": {"O–H, parting": 1.85, "H–N, forming": 1.02, "Hf–O, forming": 2.92}, "reaction_energy_with_the_by_product_in_the_gas_eV": {"r²SCAN+rVV10": -1.74, "rev-vdW-DF2": -1.66, "optB88-vdW": -1.95, "HSE06-D3(BJ)": -1.9, "ωB97M-V": -1.85, "spread": "0.29 eV (17%)"}, "desorption_barrier_of_the_by_product_eV": {"r²SCAN+rVV10": 0.58, "rev-vdW-DF2": 0.46, "optB88-vdW": 0.57, "HSE06-D3(BJ)": 0.44, "ωB97M-V": 0.62, "spread": "0.18 eV (31%)"}, "vibrations": "calculated"}, "other_reactions": [{"equation": "O–H* + HfCp(NMe₂)₃ → O–Hf(NMe₂)₃* + CpH", "doubts": ["Some of these results are doubtful; see the notes after them."], "r²SCAN+rVV10": {"reaction_energy_with_the_by_product_in_the_gas_eV": -0.67}, "notes_on_the_results": {"doubts": ["Another proposed path, which might be lower, came to nothing in DFT."]}}], "notes_on_the_results": {"doubts": ["One of its paths starts from a minimum at about -1.8 eV in r²SCAN+rVV10, which lies below the bound molecule but wasn't counted as whole. A molecule that settles there is held more firmly, and may face higher barriers, than is given."]}}}, "inhibitor_on_the_clean_surfaces": {"Cu(111)": {"cell": "0.88 nm², 64 atoms before the gas, 4×4 k-points and 540 eV", "whole_molecule": {"held_by": "1 bond between its O and the face's Cu", "shortest_distances_Å": {"its O to the face's Cu": 2.19}, "bader_charge_of_the_bound_molecule_e": 0.0, "binding_energy_eV": {"r²SCAN+rVV10": -0.65, "rev-vdW-DF2": -0.46, "optB88-vdW": -0.53, "spread": "0.19 eV (29%)"}, "vibrations": "calculated", "desorption": {"log10_prefactor_per_second_at_250_C": 15.9, "log10_rate_constant_per_second": {"r²SCAN+rVV10": [9.3, 10.6, 11.4], "rev-vdW-DF2": [11.5, 12.3, 12.9], "optB88-vdW": [10.6, 11.7, 12.3], "spread": [2.2, 1.7, 1.5]}}}, "fastest_reaction_by_r²SCAN+rVV10_at_250_C": {"equation": "EtOH → OEt* + H*, by O–H scission", "doubts": ["Some of these results are doubtful; see the notes after them."], "sort": "scission of its O–H bond", "lengths_at_its_top_Å": {"O–H, parting": 1.39}, "bader_charge_of_the_gas's_atoms_at_its_end_e": -0.89, "vibrations": "calculated", "log10_prefactor_per_second_at_250_C": 12.9, "notes_on_the_results": {"doubts": ["By r²SCAN+rVV10 at 250 °C its H could return within a second, so its rate holds only if that H is carried off.", "Its reaction energy is that of a lower form of the product, to which no way was calculated."]}}, "other_reactions": [{"equation": "EtOH → C₂H₅O* + H*, by C–H scission", "doubts": ["Some of these results are doubtful; see the notes after them."], "notes_on_the_results": {"doubts": ["Its reaction energy is that of a lower form of the product, to which no way was calculated."]}}]}, "SiO₂": {"cell": "1.45 nm², 101 atoms before the gas, 1×1 k-points and 540 eV", "whole_molecule": {"held_by": "1 hydrogen bond between its O and the face's H and 1 hydrogen bond between its H and the face's O", "shortest_distances_Å": {"its O to the face's H": 1.59, "its H to the face's O": 1.91}, "bader_charge_of_the_bound_molecule_e": 0.04, "binding_energy_eV": {"r²SCAN+rVV10": -1.0, "rev-vdW-DF2": -0.98, "optB88-vdW": -1.11, "HSE06-D3(BJ)": -1.01, "ωB97M-V": -0.96, "spread": "0.15 eV (15%)"}, "vibrations": "calculated", "desorption": {"log10_prefactor_per_second_at_250_C": 17.0, "log10_rate_constant_per_second": {"r²SCAN+rVV10": [6.3, 8.3, 9.7], "rev-vdW-DF2": [6.5, 8.5, 9.9], "optB88-vdW": [5.0, 7.3, 8.8], "HSE06-D3(BJ)": [6.1, 8.2, 9.6], "ωB97M-V": [6.7, 8.7, 10.0], "spread": [1.7, 1.4, 1.2]}}}, "fastest_reaction_by_r²SCAN+rVV10_at_250_C": {"equation": "OH* + EtOH → OEt* + H₂O", "doubts": ["Some of these results are doubtful; see the notes after them."], "sort": "condensation of its O–H with the face's O–H group", "lengths_at_its_top_Å": {"O–H, parting": 1.16, "Si–O, forming": 1.79, "H–O, forming": 1.18}, "reaction_energy_with_the_by_product_in_the_gas_eV": {"r²SCAN+rVV10": -0.16, "rev-vdW-DF2": -0.16, "optB88-vdW": -0.21, "HSE06-D3(BJ)": -0.16, "ωB97M-V": -0.19, "spread": "0.05 eV (31%)"}, "desorption_barrier_of_the_by_product_eV": "The products lie under 0.1 eV higher apart than where the path ended, which may be a strained state.", "vibrations": "calculated", "log10_prefactor_per_second_at_250_C": 11.5, "notes_on_the_results": {"doubts": ["A stretch of its way has no located saddle, and a higher one may lie there.", "One of its bonds parts where no saddle was located, so its saddle is that of another stage."]}}, "other_reactions": [{"equation": "EtOH → OEt* + H*, by O–H scission, opening one of the face's Si–O bonds", "notes_on_the_results": {"doubts": ["At 250 °C its product mostly falls back.", "A path with a saddle 0.37 eV lower was passed over, for its poorer product or its other stages."]}}]}}, "inhibitor_layers": {"Cu(111)": {"form": "a layer of C₂H₅O from EtOH, held by O–Cu bonds (EtOH → C₂H₅O* + ½ H₂)", "molecules_in_the_cell": 7, "molecules_per_nm2": 4.7, "height_Å": 4.3, "bonds_to_the_face": {"O–Cu": {"for_each_molecule": 3.0, "mean_Å": 2.03}}, "share_of_the_face_hidden_from_above": 0.85, "widest_opening_from_above_Å": 1.5, "widest_opening_with_one_missing_Å": 2.9, "energy_of_adding_the_first_eV": {"r²SCAN+rVV10": -0.61, "rev-vdW-DF2": -0.32, "optB88-vdW": -0.41, "spread": "0.29 eV (48%)"}, "loss_by_heat": {"equation": "C₂H₅O* → C₂H₄O + H*", "reaction_energy_with_the_by_product_in_the_gas_eV": {"r²SCAN+rVV10": 1.18, "rev-vdW-DF2": 0.93, "optB88-vdW": 1.08, "spread": "0.25 eV (21%)"}, "vibrations": "calculated", "log10_rate_per_molecule_per_second": {"r²SCAN+rVV10": [2.8, 4.9, 6.3], "rev-vdW-DF2": [3.7, 5.6, 6.9], "optB88-vdW": [3.3, 5.3, 6.6], "spread": [0.9, 0.7, 0.6]}}, "loss_by_H₂O": {"equation": "C₂H₅O* + H₂O → EtOH + OH*", "doubts": ["Some of these results are doubtful; see the notes after them."], "reaction_energy_with_the_by_product_in_the_gas_eV": {"r²SCAN+rVV10": 0.48, "rev-vdW-DF2": 0.4, "optB88-vdW": 0.47, "spread": "0.08 eV (17%)"}, "vibrations": "calculated", "log10_rate_per_molecule_per_second": {"r²SCAN+rVV10": [1.3, 2.4, 2.9], "rev-vdW-DF2": [2.3, 3.0, 3.1], "optB88-vdW": [1.5, 2.5, 3.1], "spread": [1.0, 0.6, 0.2]}, "notes_on_the_results": {"doubts": ["This is of H₂O's binding. The face has rearranged under the bound molecule, in that 2 of its Cu–O bonds parted. The binding includes that, and no barrier to it was searched for."]}}}, "SiO₂": {"form": "a layer of C₂H₅O from EtOH, held by O–Si bonds, in place of some of the face's OH (EtOH + OH* → C₂H₅O* + H₂O)", "molecules_in_the_cell": 5, "molecules_per_nm2": 3.4, "height_Å": 2.1, "bonds_to_the_face": {"O–Si": {"for_each_molecule": 1.0, "mean_Å": 1.61}}, "hydrogen_bonds": {"the face's O–H to its O": {"for_each_molecule": 0.2, "mean_Å": 2.04}}, "share_of_the_face_hidden_from_above": 0.62, "widest_opening_from_above_Å": 4.2, "widest_opening_with_one_missing_Å": 4.8, "face's_protons_left_in_the_cell": {"O–H": 1}, "energy_of_adding_the_first_eV": {"r²SCAN+rVV10": -0.2, "rev-vdW-DF2": -0.21, "optB88-vdW": -0.29, "HSE06-D3(BJ)": -0.23, "ωB97M-V": -0.24, "spread": "0.09 eV (45%)"}, "loss_by_heat": {"equation": "C₂H₅O* + H* → EtOH", "doubts": ["Some of these results are doubtful; see the notes after them."], "reaction_energy_with_the_by_product_in_the_gas_eV": {"r²SCAN+rVV10": 2.22, "rev-vdW-DF2": 2.04, "optB88-vdW": 2.22, "HSE06-D3(BJ)": 2.13, "ωB97M-V": 2.23, "spread": "0.19 eV (9%)"}, "vibrations": "calculated", "log10_rate_per_molecule_per_second": {"r²SCAN+rVV10": [-8.2, -3.4, -0.4], "rev-vdW-DF2": [-6.0, -1.8, 0.8], "optB88-vdW": [-8.2, -3.4, -0.2], "HSE06-D3(BJ)": [-7.1, -2.7, 0.0], "ωB97M-V": [-8.3, -3.6, -0.7], "spread": [2.3, 1.8, 1.5]}, "notes_on_the_results": {"doubts": ["Another proposed path, which might be lower, came to nothing in DFT.", "The step C₂H₅O* + H* → EtOH uses up a cell's 1 remaining acidic H, so by itself it can take at most 1 of its 5 molecules, and only thins the layer."]}}, "loss_by_H₂O": {"equation": "C₂H₅O* + H₂O → EtOH + OH*", "doubts": ["Some of these results are doubtful; see the notes after them."], "reaction_energy_with_the_by_product_in_the_gas_eV": {"r²SCAN+rVV10": 0.12, "rev-vdW-DF2": 0.15, "optB88-vdW": 0.23, "HSE06-D3(BJ)": 0.16, "ωB97M-V": 0.18, "spread": "0.11 eV (92%)"}, "vibrations": "calculated", "log10_rate_per_molecule_per_second": {"r²SCAN+rVV10": [-9.5, -7.3, -5.9], "rev-vdW-DF2": [-9.6, -7.4, -5.9], "optB88-vdW": [-9.4, -7.3, -5.8], "HSE06-D3(BJ)": [-11.0, -8.6, -6.9], "ωB97M-V": [-10.9, -8.4, -6.8], "spread": [1.6, 1.3, 1.1]}, "notes_on_the_results": {"doubts": ["Another proposed path, which might be lower, came to nothing in DFT."]}}, "notes_on_the_results": {"doubts": ["By r²SCAN+rVV10 this form wouldn't be taken up in 100 s at 100 Pa and then stay for a second, between 100 and 300 °C, so the layer may not form."]}}}, "precursor_on_a_full_layer": {"Cu(111)": {"note": "These take the layer as given, though r²SCAN+rVV10 doesn't show it to stay at 150 or 250 or 350 °C.", "cell": "1.48 nm², with 164 atoms in the slab and its layer, 2×2 k-points and a cutoff of 540 eV", "not_searched": ["The clean face's reaction HfCp(NMe₂)₃ → Hf(NMe₂)₃* + C₅H₅* wasn't searched here."], "whole_molecule": {"held_by": "no bond or hydrogen bond, going by distances", "shortest_distances_Å": {"its H to the face's Cu": 2.83}, "height_of_its_Hf_above_the_undisturbed_layer's_highest_heavy_atom_Å": 3.0, "bader_charge_of_the_bound_molecule_e": -0.01, "binding_energy_eV": {"r²SCAN+rVV10": -0.57, "rev-vdW-DF2": -0.42, "optB88-vdW": -0.78, "spread": "0.36 eV (63%)"}, "vibrations": "estimated", "desorption": {"log10_rate_constant_per_second": {"r²SCAN+rVV10": ["at once", "at once", "at once"], "rev-vdW-DF2": ["at once", "at once", "at once"], "optB88-vdW": [11.1, 12.6, "at once"]}}}, "fastest_reaction_by_r²SCAN+rVV10_at_250_C": {"equation": "HfCp(NMe₂)₃ → C₁₁H₂₂HfN₃* + H*, by C–H scission", "doubts": ["Some of these results are doubtful; see the notes after them."], "sort": "scission of one of its C–H bonds", "lengths_at_its_top_Å": {"C–H, parting": 2.07}, "vibrations": "estimated", "log10_prefactor_per_second_at_250_C": 12.2, "notes_on_the_results": {"doubts": ["By r²SCAN+rVV10 at 250 °C its H could return within a second, so its rate holds only if that H is carried off.", "Its product has a HfC₁₁H₂₂N₃ with no bond to the face or the layer. Whether that would stay wasn't calculated.", "The search moved inhibitors by up to 1.7 Å across the face, and the energies include that. No barrier to those moves was calculated, so the layer may block more than this shows."]}}, "other_reactions": [{"equation": "HfCp(NMe₂)₃ → Hf(C₅H₅)(NMe₂)₂* + NMe₂*", "doubts": ["Some of these results are doubtful; see the notes after them."], "notes_on_the_results": {"doubts": ["At 250 °C its product mostly falls back.", "Its saddle wasn't followed down to the reactants and the products.", "The search moved inhibitors by up to 2.4 Å across the face, and the energies include that. No barrier to those moves was calculated, so the layer may block more than this shows.", "The search drew one of the face's own Cu atoms 2.0 Å up, and the energies include that. No barrier to that was calculated.", "The search drew one of the face's own Cu atoms 2.3 Å up in the products, and the energies include that. No barrier to that was calculated.", "Other bonds changed too, or an inhibitor was pushed up, and the energies include that."]}}, {"equation": "[C₂H₅O]* + HfCp(NMe₂)₃ → NMe₂* + [C₂H₅O]Hf(C₅H₅)(NMe₂)₂, where the inhibitor's group is in square brackets", "doubts": ["Some of these results are doubtful; see the notes after them."], "r²SCAN+rVV10": {"reaction_energy_with_the_by_product_in_the_gas_eV": -0.14}, "notes_on_the_results": {"doubts": ["Its saddle wasn't followed down to the reactants and the products.", "The surface without what leaves was built afresh from the undisturbed layer, which gave a lower form than the search's own. No path to that form was searched."]}}]}, "SiO₂": "It wasn't calculated, since this layer isn't shown to stay at any of these temperatures, by any of the methods."}, "precursor_on_a_layer_with_one_molecule_missing": {"Cu(111)": {"note": "These take the layer as given, though r²SCAN+rVV10 doesn't show it to stay at 150 or 250 or 350 °C.", "cell": "1.48 nm², with 156 atoms in the slab and its layer, 2×2 k-points and a cutoff of 540 eV", "doubts": ["Some of these results are doubtful; see the notes after them."], "not_searched": ["The clean face's reaction HfCp(NMe₂)₃ → Hf(NMe₂)₃* + C₅H₅* wasn't searched here."], "whole_molecule": {"held_by": "no bond or hydrogen bond, going by distances", "shortest_distances_Å": {"its H to the face's Cu": 2.44}, "height_of_its_Hf_above_the_undisturbed_layer's_highest_heavy_atom_Å": 2.8, "bader_charge_of_the_bound_molecule_e": -0.01, "binding_energy_eV": {"r²SCAN+rVV10": -0.88, "rev-vdW-DF2": -0.7, "optB88-vdW": -1.03, "spread": "0.33 eV (38%)"}, "vibrations": "estimated", "desorption": {"log10_prefactor_per_second_at_250_C": 19.1, "log10_rate_constant_per_second": {"r²SCAN+rVV10": [9.9, 11.7, 12.9], "rev-vdW-DF2": [12.1, "at once", "at once"], "optB88-vdW": [8.1, 10.2, 11.7], "spread": [4.0, null, null]}}}, "other_reactions": [{"equation": "HfCp(NMe₂)₃ → C₁₁H₂₂HfN₃* + H*, by C–H scission", "doubts": ["Some of these results are doubtful; see the notes after them."], "notes_on_the_results": {"doubts": ["The search moved inhibitors by up to 2.5 Å across the face, and the energies include that. No barrier to those moves was calculated, so the layer may block more than this shows."]}}, {"equation": "HfCp(NMe₂)₃ → Hf(C₅H₅)(NMe₂)₂* + NMe₂*", "doubts": ["Some of these results are doubtful; see the notes after them."], "notes_on_the_results": {"doubts": ["At 250 °C its product mostly falls back.", "Its saddle wasn't followed down to the reactants and the products.", "Its product is a neutral HfC₁₁H₂₂N₂O with no bond to the face or the layer, which could desorb. That wasn't calculated, so its rate isn't that of anything's staying, and leaves out any escape before that product falls back.", "The search moved inhibitors by up to 2.0 Å across the face, and the energies include that. No barrier to those moves was calculated, so the layer may block more than this shows.", "Other bonds changed too, or an inhibitor was pushed up, and the energies include that."]}}], "notes_on_the_results": {"doubts": ["The search moved inhibitors by up to 1.5 Å across the face, and the energies include that. No barrier to those moves was calculated, so the layer may block more than this shows."]}}, "SiO₂": "It wasn't calculated, since this layer isn't shown to stay at any of these temperatures, by any of the methods."}, "comparison": {"about": "These are calculated steps on ideal slabs, and no forecast of whether or where a film grows, even where the methods agree. A rule that we built on such steps called 22 of 50 published cases of selective deposition rightly (44%), where always saying “no selectivity” gets 25. What follows comes from the same states as the rates above. The precursor's uptake is how often an empty site gains it for at least a second. Where the bound molecule stays that long, every collision is assumed to count, less any that a calculated saddle before that state turns back. Otherwise it's the collisions times the chance of its likeliest reaction that leaves its central atom there. It has a range where a product can fall back or carry that atom off, or where the whole molecule, if it ignored its neighbours, would fill most sites but leaves within a second, as the further step that uses that state up takes a second or no time. Where r²SCAN+rVV10 has a by-product leave within that second, its calculated exit is the further step, and gives no range. By our own criterion the inhibitor stays where a lone molecule takes the layer's form within 100 s at 100 Pa, and then can't return to the gas within a second. A form that loses an H to a metal, or an acidic one to a bare metallic nitride's N or a metal's adsorbed O (whose hop to the metal is assumed), stays instead unless it's over 0.2 eV uphill in free energy, with that H adsorbed or gone as H₂ at 0.1 Pa, and always where we lack the H's energy. The layer is then taken to be complete, unless heat removes one of its molecules, or takes one over the top of a scission on a metal (other than a β hydrogen's), within a second, which may only thin it, and the precursor then has no rate. Nor has it where a form that wouldn't last crosses such a top, or loses one of two fragments other than H, sooner than it returns to the gas. Otherwise, where no form stays the surface is taken to be clean, though a few molecules may still break there, and where only another form does, whose layer wasn't calculated, the precursor has no rate. A layer is full by our own cut-off on what a further molecule gains, and a missing molecule's site is as it was before the inhibitor came. Further bonds, cross-links and reactions of a molecule's leftover ligands are left out, and only a few sorts of loss were searched. A form that has given off a by-product is assumed not to return, though on a hydroxylated oxide it might, by taking a neighbouring OH's proton.", "the_inhibitor's_fate": {"Cu(111)": {"r²SCAN+rVV10": ["reacts too slowly to stay", "thins or decomposes", "thins or decomposes"], "rev-vdW-DF2": ["reacts too slowly to stay", "doesn't stay", "doesn't stay"], "optB88-vdW": ["reacts too slowly to stay", "reacts too slowly to stay", "doesn't stay"]}, "SiO₂": {"r²SCAN+rVV10": ["reacts too slowly to stay", "reacts too slowly to stay", "reacts too slowly to stay"], "rev-vdW-DF2": ["reacts too slowly to stay", "reacts too slowly to stay", "reacts too slowly to stay"], "optB88-vdW": ["reacts too slowly to stay", "reacts too slowly to stay", "reacts too slowly to stay"], "HSE06-D3(BJ)": ["reacts too slowly to stay", "reacts too slowly to stay", "reacts too slowly to stay"], "ωB97M-V": ["reacts too slowly to stay", "reacts too slowly to stay", "reacts too slowly to stay"]}}, "log10_of_the_precursor's_uptake_on_Cu(111)_over_that_on_SiO₂": {"without the inhibitor": {"r²SCAN+rVV10": [0.0, -0.1, -0.8], "rev-vdW-DF2": [-1.6, -2.5, -3.1], "optB88-vdW": [-0.1, -0.8, -1.6], "spread": [1.6, 2.4, 2.3]}}, "at_250_C": {"the inhibitor": "By r²SCAN+rVV10, on Cu(111) the inhibitor thins or decomposes, and on SiO₂ it reacts too slowly to stay. On Cu(111) the layer's form lasts only if the H that it loses is carried off. On Cu(111) heat removes a better-held molecule of the layer in about 10^-5 s (C₂H₅O* → C₂H₄O + H*, +1.2 eV). What that leaves can differ from the calculated gap. On Cu(111) H₂O removes a better-held molecule of the layer in about 10^-2 s (C₂H₅O* + H₂O → EtOH + OH*, +0.5 eV). What that leaves can differ from the calculated gap. On SiO₂ the inhibitor would react in about 10^2.5 s, so a longer dose or a slightly lower barrier would leave some of it. By rev-vdW-DF2, on Cu(111) it doesn't stay. By optB88-vdW, on Cu(111) it reacts too slowly to stay.", "without the inhibitor": "By r²SCAN+rVV10, on Cu(111) the precursor is taken up by reacting (HfCp(NMe₂)₃ → C₁₁H₂₂HfN₃* + H*, by C–H scission), at about 10^4 s⁻¹. On Cu(111) that holds only if the H that it loses doesn't return, which is unlikely unless it reacts further, as the step is uphill in free energy even with that H gone as H₂. On SiO₂ the precursor is taken up by reacting (O–H* + HfCp(NMe₂)₃ → O–Hf(C₅H₅)(NMe₂)₂* + HNMe₂), at about 10^4 s⁻¹. Its calculated uptake is within tenfold on the two by r²SCAN+rVV10 and optB88-vdW, but at least tenfold faster on SiO₂ by rev-vdW-DF2. It's over 1 s⁻¹ on both by all 3 methods."}}, "run_times": {"about": "Measured hours of all the calculations that this pair draws on, most of which other records share. A card is a GPU.", "programs": ["dft", "dft", "PET-MAD-S 1.6.0", "dft-python", "simple-dftd3 1.7"], "r²SCAN+rVV10": {"core_hours": 2173.23, "card_hours": 0.39}, "rev-vdW-DF2": {"core_hours": 299.83}, "optB88-vdW": {"core_hours": 320.68}, "HSE06-D3(BJ)": {"core_hours": 2.8, "card_hours": 0.19}, "ωB97M-V": {"core_hours": 17.38, "card_hours": 0.37}, "searches, and other runs": {"core_hours": 1184.11, "card_hours": 0.33}}}